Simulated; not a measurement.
{"formula": "Sr2CaPd", "space_group": "Cmcm", "property": "Bader charges", "method": {"name": "r²SCAN, with Bader's analysis of the density", "program": "our DFT code", "known_error": "In our tests on over 100 crystals, our DFT code's and VASP's mean charges of an element differed by 0.01 e in the median, and by about 0.3 e at most, in perchlorates, where our DFT code's match a calculation with all the electrons."}, "notes": ["A Bader charge is not an oxidation state: in a salt it's usually smaller, and in an alloy it also counts how the atoms share the space.", "Our own script averages the atoms' charges, and gives any maximum of the density on a bond between two like atoms of a non-metal or metalloid to those atoms.", "Electrons between the atoms, as in an electride, count as an atom's unless the density has a maximum there."], "values": {"mean_charges_e": {"Sr": 1.02, "Ca": 0.51, "Pd": -2.55}, "mean_basin_volumes_Å3": {"Sr": 28.9, "Ca": 36.2, "Pd": 54.1}}, "structure": {"cell": {"a": 4.171, "b": 13.822, "c": 10.277}, "sites": [["Sr", "8f", 0, 0.1434, 0.07], ["Ca", "4c", 0, 0.4065, 0.25], ["Pd", "4c", 0, 0.7604, 0.25]], "relaxed_in": "r²SCAN", "starting_structure": "a calculated one from the Alexandria database"}, "ground_state": {"method": "r²SCAN", "program": "our DFT code", "energy_above_hull_meV_per_atom": 29, "magnetic_order": "none"}, "notes_on_the_results": {"notes": ["The remaining notes are on the crystal's structure and ground state.", "Another structure of this formula, one from Alexandria in space group Pnma, lies 9 meV per atom below the crystal."]}, "run_times": {"this_property": ["Our DFT code, r²SCAN single point with Bader charges (8 atoms, 288 k-points): 29 s on 4 vCPUs (AMD EPYC)."]}}